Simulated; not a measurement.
{"formula": "BaYAgF6", "space_group": "P-31c", "property": "large polarons", "method": {"name": "r²SCAN, by Fröhlich's model and Feynman's solution of it, from the band masses, the Born charges and the vibrations at Γ", "program": "dft", "known_error": "In our tests on six simple semiconductors and halides, the electrons' coupling lay within 20% of the value that follows from measurements in five (listed by Devreese, arXiv:cond-mat/0004497) and was half of it in CuCl (whose measured phonon we took from memory), and holes, edges of d or f bands and compounds of Pb, Bi or Po weren't tested."}, "notes": ["Masses are in electron masses, at the polar phonons' energy from each band edge, and α is the Fröhlich coupling. The model leaves out short-range forces, which can trap a carrier whatever its α.", "The remaining notes are on the crystal's structure and ground state.", "r²SCAN puts Cu's and Ag's filled d levels too high, so such a compound's gap is typically 1 to 2 eV too narrow, and can close."], "values": {"electron_frohlich_coupling": 6.81, "electron_polaron_binding_meV": null, "electron_polaron_mass_m_e": null, "hole_frohlich_coupling": null, "hole_polaron_binding_meV": null, "hole_polaron_mass_m_e": null, "mean_longitudinal_polar_phonon_meV": 29}, "structure": {"cell": {"a": 6.034, "c": 11.057}, "sites": [["Ag", "2c", "1/3", "2/3", 0.25], ["Ba", "2b", 0, 0, 0], ["Y", "2d", "2/3", "1/3", 0.25], ["F", "12i", 0.0359, 0.3664, 0.6393]], "relaxed_in": "r²SCAN", "starting_structure": "a calculated one from the Alexandria database"}, "ground_state": {"method": "r²SCAN", "program": "dft", "energy_above_hull_meV_per_atom": 131, "magnetic_order": "none"}, "notes_on_the_results": {"notes": ["ε∞ is 2.19 and ε₀ is too large to be sure of, and 1/ε∞ − 1/ε₀, as a mean over directions, is 0.366. The longitudinal polar modes that screen most lie between 8 and 57 meV. One mean stands for them only roughly.", "Electrons, at Γ: the conductivity mass is 0.63, and α uses ⟨√m⟩² = 0.63. Summed over the polar modes, α is 6.81, and with a mean phonon of 29 meV the length √(ħ/2mω) is 14.3 Å. The polaron is bound by 230 meV, and its mass is 7.7. The polaron's binding and mass count as no value, since so strongly coupled a carrier may well trap itself and hop, which a large polaron's model doesn't describe.", "Holes, at Γ: their bands are flat in some direction, so they have no mass, and the model doesn't apply."]}, "run_times": {"this_property": ["r²SCAN DFPT Γ-point phonons, permittivity and Born charges with their ground state (18 atoms, 32 k-points, further k-points of its own for the field's response): 66 s on 16 vCPUs (Intel Xeon).", "r²SCAN single point with band energies (18 atoms, 32 k-points, bands at 56 k-points): 11 s on 16 vCPUs (AMD EPYC).", "Together these used 21 vCPU-minutes."]}}